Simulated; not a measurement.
{"formula": "ZnSe", "space_group": "F-43m", "property": "the band gap in the modified Becke–Johnson potential, a semilocal stand-in for a hybrid", "method": {"name": "the mBJ potential, starting from the crystal as relaxed in r²SCAN", "program": "VASP 6.6.1", "run_in": "mBJ", "in_general": "Tran and Blaha's potential (2009) is made for gaps. It is self-consistent on the ground state's structure and magnetic order, without spin–orbit coupling. In our tests against measured gaps, it erred by 0.2 eV without bias for 29 common s–p semiconductors, where r²SCAN was 0.55 too low. mBJ averaged 0.7 too low for wide-gap insulators, 0.4 for empty d shells and 1.3 for copper(I). Open d shells can be far off. VASP gives the potential and its levels, and our own scripts find the band edges.", "caveats": ["The authors of mBJ fitted its two parameters to the measured band gaps of 23 solids, and this crystal may have been among them."]}, "structure": {"cell": {"a": 5.666}, "sites": [["Zn", "4a", 0, 0, 0], ["Se", "4c", 0.25, 0.25, 0.25]], "relaxed_in": "r²SCAN", "starting_structure": "a measured one from the Crystallography Open Database"}, "values": {"band_gap_in_mBJ_in_eV": 2.7, "excess_of_the_least_direct_gap_over_the_band_gap_in_mBJ_in_eV": 0}, "notes_on_the_results": {"notes": ["Band gap in mBJ, by VASP, on the structure that r²SCAN gave: 2.70 eV, direct, at Γ.", "The potential's strength c, which follows from the cell's mean of |∇ρ|/ρ, is 1.28. Becke and Johnson's own potential has c = 1.", "Band gap in r²SCAN itself, by our DFT code in the ground state: 1.86 eV, direct, at Γ."]}, "run_times": {"this_calculation": ["VASP, mBJ ground state and band-edge search (2 atoms, 6×6×6 k-mesh): 20 s on 16 vCPUs (AMD EPYC)."]}}